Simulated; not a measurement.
{"formula": "MgNiAu6", "space_group": "P4/mmm", "property": "relaxed structure and formation energy", "method": {"name": "r²SCAN", "program": "our DFT code", "known_error": "On magnetic metals in our tests, it missed measured formation enthalpies by 0.08 eV per atom and volumes by 2% on average. Its competing phases and elements may have used any of our builds. Put on one zero, their energies agreed within 0.13 meV per atom in nine of ten, but about one magnetic run in fifty ended in another state."}, "notes": ["A learned potential took the relaxation's first steps, and DFT finished it. No distortion of lower symmetry was looked for, except any that an order of spins or orbitals brings, so the crystal may be unstable against one.", "The values with spin–orbit coupling rest on a further run, with no atom moved and the spins started along c. All the others leave it out. In our tests on six compounds, our DFT code and VASP differed by 0.01 eV per atom on average in the coupling's effect on the formation energy.", "The hull is built from a list of measured and predicted phases of these elements, in the same method. Most of those were relaxed by a learned potential and then loosely by DFT, which in a few left the potential's cell as it was.", "In our tests the cohesive energies of 22 transition metals missed by 0.4 eV per atom on average, and a compound carries its elements' errors in proportion.", "The states at the Fermi level are averaged over about 0.1 eV.", "A label such as Au1 counts that element's sites, in the structure's order.", "The formation energy is relative to hcp Mg, ferromagnetic fcc Ni and fcc Au.", "Our list of phases has no other structure of this formula, so none was compared."], "caution": "Some of these results are doubtful; see the notes after them.", "structure": {"cell": {"a": 5.729, "c": 4.025}, "sites": [["Mg", "1a", 0, 0, 0], ["Ni", "1c", 0.5, 0.5, 0], ["Au", "2f", 0, 0.5, 0], ["Au", "4k", 0.2541, 0.2541, 0.5]], "relaxed_in": "r²SCAN", "before_relaxation": {"source": "a calculated one from the Alexandria database", "space_group": "P4/mmm", "cell": {"a": 5.828, "c": 4.04}, "sites": [["Mg", "1a", 0, 0, 0], ["Ni", "1c", 0.5, 0.5, 0], ["Au", "2f", 0, 0.5, 0], ["Au", "4k", 0.2539, 0.2539, 0.5]]}}, "values": {"formation_energy_eV_per_atom": -0.142, "energy_above_hull_meV_per_atom": 68, "cohesive_energy_eV_per_atom": 3.5, "band_gap_eV": 0.0, "states_at_fermi_level_per_eV_per_atom": 0.36, "unenhanced_sommerfeld_coefficient_mJ_per_K2_per_mol_of_atoms": 0.84, "density_g_per_cm3": 15.9, "volume_Å3_per_atom": 16.52, "magnetic_order": "ferromagnetic", "kind_of_order_is_decided_in_this_method": false, "net_moment_μB_per_formula_unit": 0.23, "formation_energy_with_spin_orbit_eV_per_atom": -0.157, "band_gap_with_spin_orbit_eV": 0.0, "dimensions_of_bonding": 3, "is_polar": false, "nearest_neighbours_Å": {"Au–Au": 2.82, "Ni–Au": 2.83, "Mg–Au": 2.86}, "neighbours": {"Mg": "12 Au (4 at 2.86 and 8 at 2.88 Å) [cuboctahedron]", "Ni": "12 Au (8 at 2.83 and 4 at 2.86 Å) [cuboctahedron]", "Au1": "8 Au at 2.86 Å, 2 Mg at 2.86 Å and 2 Ni at 2.86 Å [cuboctahedron]", "Au2": "8 Au (2 at 2.82, 4 at 2.86 and 2 at 2.91 Å), 2 Ni at 2.83 Å and 2 Mg at 2.88 Å [cuboctahedron]"}, "lowest_mixture_of_other_formulas": [{"formula": "Mg2Au9", "space_group": "C2/m", "share_of_atoms": 0.5, "formation_energy_eV_per_atom": -0.304, "structure_is_by_analogy": true}, {"formula": "MgAu10", "space_group": "C2/m", "share_of_atoms": 0.375, "formation_energy_eV_per_atom": -0.155, "structure_is_by_analogy": true}, {"formula": "Ni", "share_of_atoms": 0.125}], "energy_above_that_mixture_meV_per_atom": 68}, "notes_on_the_results": {"notes": ["The magnetic order is undecided, since the lowest states are too close to rank with confidence. DFT often gives a metal weak moments that the real one lacks, so this one's may not be real.", "Its states at the Fermi level have no value with spin–orbit coupling, since the ground state and the further runs with it and without it don't all have the same net moment, which may or may not be the coupling's doing."]}, "run_times": {"relaxation_and_ground_state": ["The learned potential PET-OMat, first guess at the structure, which DFT may not use (8 atoms): 9 s on 4 vCPUs (AMD EPYC).", "Our DFT code, r²SCAN single point, 11 runs: from 8 s (8 atoms, 252 k-points, spin-polarised, light settings) to 53 s (8 atoms, 720 k-points, spin-polarised) on 4 vCPUs, summing to 5.6 min.", "Our DFT code, r²SCAN single point, 2 runs (16 atoms, 360 k-points, spin-polarised): 18 to 24 s each on 16 vCPUs (AMD EPYC).", "Our DFT code, r²SCAN relaxation (8 atoms, 300 k-points, spin-polarised, 5 steps): 9 s on 16 vCPUs (AMD EPYC).", "Our DFT code, r²SCAN single point (16 atoms, 108 k-points, spin-polarised, light settings): 2.0 min on 4 vCPUs (Intel Xeon).", "Our DFT code, r²SCAN single point, 2 runs (16 atoms, spin-polarised, light settings): 27 s (126 k-points) and 39 s (160 k-points) on 16 vCPUs (AMD EPYC).", "Our DFT code, r²SCAN single point with band energies (8 atoms, 720 k-points, bands at 176 k-points, spin-polarised): 20 s on 16 vCPUs (Intel Xeon).", "Our DFT code, r²SCAN single point with density of states (8 atoms, 175 k-points, 1,400-point k-mesh for the density of states, spin-polarised): 10 s on 16 vCPUs (AMD EPYC).", "Our DFT code, r²SCAN+SOC single point with density of states (8 atoms, 175 k-points, 1,400-point k-mesh for the density of states): 24 s on 16 vCPUs (AMD EPYC).", "Together these used 77 vCPU-minutes."]}}